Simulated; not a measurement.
{"formula": "Y0.5Lu1.5O3", "space_group": "Ia-3", "property": "random alloy", "of": {"alloy": "(Y1-xLux)2O3", "x": 0.75}, "method": {"name": "r²SCAN on a special quasirandom cell of 120 atoms, at 0 K and without the entropy of mixing; the gap is HSE06's without spin–orbit coupling, self-consistent on one k-point, plus what a dense mesh adds in the end members, and with degenerate band edges averaged", "program": "The DFT code, and icet 4.0 for the arrangement", "known_error": "In our tests on crystals other than halides to which it gave 4 to 6 eV, HSE06 missed 14 measured band gaps by 0.4 eV on average, nearly always too narrow, and 28 edges of absorption by as much, either way; in 15 alloys, mostly of tetrahedral semiconductors, its bowing was 0.2 eV off on average."}, "notes": ["The distances are means over each shared site's 6 nearest atoms.", "Y is spread evenly over 2 kinds of site, though real atoms may prefer one.", "The formation energy is relative to hcp Y (ferromagnetic in r²SCAN, unlike the real metal; the moments lower it by about 40 meV per atom), hcp Lu (ferromagnetic in r²SCAN, unlike the real metal; the moments lower it by about 25 meV per atom) and O₂ molecules."], "structure": {"cell": {"a": 10.421}, "sites": [[{"Y": 0.25, "Lu": 0.75}, "8a", 0, 0, 0], [{"Y": 0.25, "Lu": 0.75}, "24d", 0.2829, 0, 0.25], ["O", "48e", 0.0977, 0.1415, 0.6298]], "relaxed_in": "r²SCAN", "starting_structure": "one between the relaxed Y2O3 and Lu2O3, both begun in the structure of Y2O3, which is a measured one from the Crystallography Open Database"}, "values": {"band_gap_eV": 5.41, "band_gap_with_spin_orbit_eV": 5.21, "gap_type": "direct", "valence_top_at": "Γ", "conduction_bottom_at": "Γ", "bowing_at_this_x_eV": 0.13, "bowing_with_spin_orbit_eV": 0.33, "end_members_gaps_in_this_structure_eV": {"Y2O3": 5.65, "Lu2O3": 5.36}, "mixing_energy_meV_per_atom": 2.3, "interaction_parameter_eV_per_shared_site": 0.03, "formation_energy_eV_per_atom": -3.861, "density_g_per_cm3": 8.33, "volume_Å3_per_atom": 14.15, "volume_above_vegards_law_percent": 0.0, "mean_nearest_neighbour_distances_Å": {"Y–O": 2.27, "Lu–O": 2.24}}, "ground_state": {"method": "r²SCAN", "program": "dft", "energy_above_hull_meV_per_atom": 2}, "notes_on_the_results": {"notes": ["The gap with spin–orbit coupling is HSE06's, less the 0.20 eV that the coupling takes from r²SCAN's gap in this cell.", "The structure is the supercell's average, in Y2O3's symmetry, and the atoms lie up to 0.06 Å from its sites. A learned potential took the relaxation's first steps, and DFT finished it.", "Another structure of this formula, one built by analogy in space group R-3, lies 46 meV per atom above the crystal."]}, "run_times": {"this_property": ["The learned potential PET-MAD, first guess at the structure, which DFT may not use, 2 runs (40 atoms): 11 to 13 s each on 4 vCPUs.", "r²SCAN single point, 5 runs (40 atoms): from 15 s (4×4×4 k-mesh) to 1.7 min (3×3×3 k-mesh, spin-polarised) on 4 vCPUs, summing to 4.0 min.", "r²SCAN single point (40 atoms, 5×5×5 k-mesh): 18 s on 16 vCPUs (AMD EPYC).", "r²SCAN relaxation, 3 runs: from 12 s (40 atoms, 3×3×3 k-mesh, 4 steps) to 20 min (120 atoms, 2×2×2 k-mesh, 4 steps) on 16 vCPUs, summing to 22 min.", "r²SCAN single point with band energies, 2 runs (40 atoms, 3×3×3 k-mesh): 2 s (bands at 12 k-points) and 3 s (bands at 26 k-points) on one H100 GPU.", "r²SCAN single point with band energies, 2 runs: 30 s (40 atoms, 3×3×3 k-mesh, bands at 25 k-points) and 11 min (120 atoms, 1 k-point, bands at 14 k-points) on 16 vCPUs (AMD EPYC).", "r²SCAN single point with band energies, 3 runs (40 atoms): from 17 s (3 k-points, bands at 3 k-points) to 47 s (3×3×3 k-mesh, bands at 2 k-points) on 4 vCPUs (Intel Xeon), summing to 92 s.", "The learned potential PET-MAD, relaxations of the shaken end members, with the choice of their supercell (120 atoms): 38 s on 4 vCPUs (Intel Xeon).", "HSE06 single point with band energies, 3 runs (40 atoms, bands at 3 k-points): from 2.7 min to 4.3 min (both of those: 3 k-points) on 16 vCPUs, summing to 9.9 min.", "HSE06 single point with band energies (40 atoms, 3×3×3 k-mesh, bands at 3 k-points): 1.9 min on 32 vCPUs (AMD EPYC).", "icet and the learned potential PET-MAD, search for a special quasirandom structure, and its relaxation to start DFT from (120 atoms): 66 s on 4 vCPUs (Intel Xeon).", "r²SCAN+SOC single point with band energies, 3 runs: from 1.8 min (40 atoms, 3 k-points, bands at 3 k-points) to 85 min (120 atoms, 1 k-point, bands at 1 k-point) on 16 vCPUs, summing to 89 min.", "HSE06 single point with unfolded bands (120 atoms, 1 k-point, bands at 3 k-points): 35 min on 32 vCPUs (AMD EPYC).", "Together these used 55 vCPU-hours and 5 s of an H100.", "Its runs, timed or not, include those on its pure end members."]}}